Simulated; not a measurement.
{"formula": "MgV3O7", "space_group": "Pnma", "property": "electric field gradients and quadrupole couplings", "method": {"name": "r²SCAN+U (U = 1 eV on V)", "program": "dft", "known_error": "In our tests on 74 crystals, none a known magnet or with a U, 83 quadrupole couplings lay typically 10% from the measured ones, but small ones can be far off, and in four salts with nearly degenerate d orbitals Fe's Mössbauer splittings were mostly 1.6 to 3 times too large."}, "notes": ["The gradients are for atoms at rest. Vzz is the tensor's principal value of largest size. A coupling is the size of eQVzz/h, for the isotope's tabulated quadrupole moment Q (Stone, IAEA, INDC(NDS)-0833, 2021). A site's number counts its element's sites in the structure's order.", "The gradients are those of the magnetic state, whose order, uneven filling of the orbitals or slight distortion can give a site a gradient or an asymmetry that the structure's symmetry forbids. Where it makes a site's atoms differ, the largest is given. An NQR line leaves out the hyperfine field of that order, which would split it.", "The remaining notes are on the crystal's structure and ground state.", "r²SCAN+U can choose the wrong magnetic order, or give one to a crystal that really has none.", "A U can give moments to a compound with one d electron that really has none, as it does the metal SrVO₃, and VO₂, whose ions really pair."], "caution": "Some of these results are doubtful; see the notes after them.", "values": {"sites": {"Mg": {"Vzz_1e21_V_per_m2": 1.89, "asymmetry": 0.24, "isotope": "25Mg", "quadrupole_coupling_size_MHz": 9.11, "highest_NQR_line_MHz": 2.7}, "V1": {"Vzz_1e21_V_per_m2": 7.37, "asymmetry": 0.07, "Vzz_axis": "along a (towards a neighbouring O)", "isotope": "51V", "quadrupole_coupling_size_MHz": 9.27, "highest_NQR_line_MHz": 1.99}, "V2": {"Vzz_1e21_V_per_m2": 7.22, "asymmetry": 0.22, "Vzz_axis": "at 17° to its shortest bond (to O)", "isotope": "51V", "quadrupole_coupling_size_MHz": 9.08, "highest_NQR_line_MHz": 1.94}, "O1": {"Vzz_1e21_V_per_m2": 0.6, "asymmetry": 0.83, "isotope": "17O", "quadrupole_coupling_size_MHz": 0.371, "highest_NQR_line_MHz": 0.101}, "O2": {"Vzz_1e21_V_per_m2": -1.15, "asymmetry": 0.61, "isotope": "17O", "quadrupole_coupling_size_MHz": 0.712, "highest_NQR_line_MHz": 0.201}, "O3": {"Vzz_1e21_V_per_m2": -1.75, "asymmetry": 0.8, "isotope": "17O", "quadrupole_coupling_size_MHz": 1.08, "highest_NQR_line_MHz": 0.296}, "O4": {"Vzz_1e21_V_per_m2": -2.38, "asymmetry": 0.68, "isotope": "17O", "quadrupole_coupling_size_MHz": 1.48, "highest_NQR_line_MHz": 0.412}}}, "structure": {"cell": {"a": 9.985, "b": 10.062, "c": 5.241}, "sites": [["Mg", "4c", 0.0822, 0.25, 0.1583], ["V", "4c", 0.2869, 0.25, 0.7026], ["V", "8d", 0.1813, 0.5265, 0.7124], ["O", "4c", 0.4492, 0.25, 0.68], ["O", "8d", 0.0329, 0.5923, 0.7267], ["O", "8d", 0.2144, 0.121, 0.9522], ["O", "8d", 0.2158, 0.1188, 0.4698]], "relaxed_in": "r²SCAN+U (U = 1 eV on V)", "starting_structure": "a calculated one from the Alexandria database"}, "ground_state": {"method": "r²SCAN+U", "program": "dft", "energy_above_hull_meV_per_atom": 30, "magnetic_order": "antiferromagnetic", "kind_of_order_is_decided_in_this_method": false}, "notes_on_the_results": {"notes": ["By Löwdin's projections, V1's d orbitals hold 3.28 electrons, and dxy + dx²−y² − (dxz + dyz)/2 − dz² is +0.37, with z along the axis of Vzz; V2's d orbitals hold 3.26 electrons, and dxy + dx²−y² − (dxz + dyz)/2 − dz² is +0.34, with z along the axis of Vzz. These counts move charge from anions to cations, so they compare only between sites with like neighbours, and to about 0.03 electron. A positive imbalance makes Vzz more positive, but uneven p orbitals, which aren't counted, often outweigh it.", "Where the asymmetry is near 1, Vzz's sign and axis say little.", "The remaining notes are on the crystal's structure and ground state.", "The magnetic order is undecided, since the lowest states are too close to rank with confidence.", "The electrons with a U may settle in several states, and this is the lowest that a search found in this cell."]}, "run_times": {"this_property": ["r²SCAN+U single point with electric field gradients (44 atoms, 72 k-points, spin-polarised): 2.3 min on 16 vCPUs (AMD EPYC).", "r²SCAN+U single point (44 atoms, 72 k-points, spin-polarised): 2.8 min on 16 vCPUs (AMD EPYC).", "Together these used 82 vCPU-minutes."]}}